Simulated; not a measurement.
{"step": "Al(CH3CH(CH2)CH3)(N(CH3)2)* → Al(CH3CH(CH2)CH3)* + N(CH3)2*", "abbreviations": {"CH3CH(CH2)CH3": "isobutyl, C4H9"}, "face": "Al₃Sc(111)", "about": "Part of a network of reactions for the thermal atomic layer deposition of Al3Sc on itself. The slab was cut from the crystal at rev-vdW-DF2's lattice (a = 4.094 Å), and is 7.3 Å thick, with its lowest 50% of atoms held and Al and Sc outermost. In rev-vdW-DF2 it had the lowest surface energy of 9 endings of 5 low-index faces that aren't polar, each in its smallest cell, at chemical potentials midway between those of the film's equilibria with its two neighbouring solids. In rev-vdW-DF2's tests of this slab with Cl, CO and an adatom, a finer k-mesh than the energies' moved an energy of adsorption by up to 0.03 eV (2.3%), a wider cell (where the site was the same) by 0.04 eV (2.8%), and more held layers by 0.11 eV (7.6%), where the percentages are of those energies' mean size.", "method": "Plane-wave PAW DFT in our DFT code. rev-vdW-DF2 made the structures and vibrations, from starts that learned potentials proposed, and r²SCAN+rVV10, optB88-vdW and RPBE are single points on those structures. optB88-vdW is close kin to rev-vdW-DF2, so their agreement shows little, and RPBE has no dispersion, so it binds large fragments too weakly. A star marks what is adsorbed. Each fragment is alone in its cell on a clean face, where a film that grows is crowded and rough. Energies are electronic, with no zero-point energy unless they say so. The slab is Al48Sc16, with its lowest 32 atoms held, in a cell of 1.16 nm² by 27.5 Å, with a dipole correction. Its k-mesh is 2×2 shifted for structures and 3×3 shifted for energies, which are extrapolated from a Gaussian smearing of 0.2 eV. Each energy had a search for lower electronic states. rev-vdW-DF2's also tested for a magnet, and the other methods have spin only where it found one. Wavenumbers are with the slab held still, so by the reduced mass the stretch of a bond to one of its atoms is too low, by up to about half where that atom is much the lighter. Reactants and products are each at their lowest found, and apart, from runs that aren't among those timed here. Atoms count as bonded within 1.22 times the sum of their covalent radii plus 0.1 Å, and hollows of different stacking aren't told apart.", "search": "The learned potential PET-MAD began 18 scans and 40 guesses with the bonds half made, and refined the lowest, which it also tried at 24 other places. Another learned potential climbed from 32 copies of the lowest tops. DFT tried 4 of the lowest paths, and a lower one may exist. Moves between sites and conformers are taken to be faster than the step. One calculator jumped between all these structures, which is the likely cause of any warning on its trajectory's energy.", "known_errors": ["Against 15 barriers of small molecules on Ru, Rh, Ir and NiAl, derived from measurements (three are those of functionals that match molecular beams, one of them RPBE), the mean absolute error was 0.41 eV (46% of the mean size) in rev-vdW-DF2, 0.50 (55%) in r²SCAN+rVV10, 0.35 (39%) in optB88-vdW and 0.16 (18%) in RPBE. On average rev-vdW-DF2 put the 7 from the gas 0.56 eV (77%) too low, the 5 splittings on the surface 0.29 eV (31%) too low and the 3 recombinations 0.28 eV (22%) too high. In rev-vdW-DF2, 29 differences between them of over 0.2 eV (0.87 on average) were 58% off, and 86% had the right sign. So rev-vdW-DF2 missed our pass mark (0.2 eV and 25%, with differences under 50% off and 85% right in sign). RPBE met it. Trends between faces are barely tested. No measured case had a halogen, a precursor or a large ligand, or was on Mo or a silicide.", "In all 26 whole reactions that were checked against tabulated enthalpies (of metal halides, carbonyls and RuO₄), all four methods put the way from the gaseous precursor to the film too far uphill, by a mean 1.6 to 1.9 eV a molecule (47% to 57% of the mean size). Their spread doesn't show this error, and how it's shared among the steps is unknown.", "A random 162 steps were searched again on PET-MAD alone, about three times as hard and from another seed. In rev-vdW-DF2 its top was over 0.1 eV lower (about 14% of a typical barrier) in 24, and that much higher in 11. Only 10 of the lower ones were converged saddles that lead to the products, and those were at most 0.5 eV lower.", "As a test of the program alone, VASP made r²SCAN+rVV10 single points on the same structures for 1099 steps of smaller fragments without spin. Its barriers differed from our DFT code's by a mean 0.004 eV (0.6% of their mean size), and by at most 0.03."], "outcome": "The top is a saddle that was converged on DFT's forces, with a negative curvature along its mode. DFT relaxations from its two sides gave the structures before and after it. Those could stop at 0.05 eV/Å, so either may be a shelf and no true minimum.", "top_above_the_reactants_eV": {"rev-vdW-DF2": 0.73, "r²SCAN+rVV10": 0.75, "optB88-vdW": 0.73, "RPBE": 0.64, "range": "0.11 eV, 15% of their mean size (0.02 eV without RPBE)"}, "reaction_energy_eV": {"rev-vdW-DF2": 0.38, "r²SCAN+rVV10": 0.32, "optB88-vdW": 0.4, "RPBE": 0.32, "range": "0.08 eV, 23% of their mean size (0.08 eV without RPBE)", "signs": "agree"}, "rates": {"about": "By transition-state theory, at kT/h over the highest in free energy of the top and the two sides, with no tunnelling, diffusion or count of equivalent paths. Where two fragments meet, a constant is per site, and is to be multiplied by both coverages. The adsorbate's atoms vibrate harmonically on a rigid slab, with imaginary modes and those under 50 cm⁻¹ raised to that, which understates the entropy of what is loosely bound.", "°C": [200, 300, 400], "forward": {"rev-vdW-DF2_zero_point_change_to_the_top_eV": -0.04, "rev-vdW-DF2_prefactor_over_the_top_at_300_°C_per_s": "1.4e+13", "log10_rate_constant_per_s": {"rev-vdW-DF2": [5.8, 7.1, 8.0], "r²SCAN+rVV10": [5.5, 6.9, 7.8], "optB88-vdW": [5.8, 7.1, 8.0], "RPBE": [6.7, 7.8, 8.7], "range": [1.2, 0.9, 0.9], "range_without_RPBE": [0.3, 0.2, 0.2]}}, "backward": {"rev-vdW-DF2_zero_point_change_to_the_top_eV": -0.02, "rev-vdW-DF2_prefactor_over_the_top_at_300_°C_per_s": "7.9e+12", "log10_rate_constant_per_s": {"rev-vdW-DF2": [9.5, 10.1, 10.5], "r²SCAN+rVV10": [8.5, 9.3, 9.9], "optB88-vdW": [9.7, 10.3, 10.7], "RPBE": [9.7, 10.2, 10.7], "range": [1.2, 1.0, 0.8], "range_without_RPBE": [1.2, 1.0, 0.8]}}}, "in_rev-vdW-DF2": {"apart": {"Al(CH3CH(CH2)CH3)(N(CH3)2)*": "Al to 2 Al and 1 Sc; N to 1 Sc", "Al(CH3CH(CH2)CH3)*": "Al to 3 Al", "N(CH3)2*": "N to 1 Al and 1 Sc"}, "along_the_path": {"before": {"eV_against_the_top_on_the_structures_mesh": -0.73, "parting_Al1–N19_Å": 1.93, "bonded": "Al to 2 Al and 1 Sc; N to 1 Sc"}, "top": {"eV_against_the_top_on_the_structures_mesh": 0.0, "parting_Al1–N19_Å": 3.12, "bonded": "Al to 3 Al and 1 Sc; N to 1 Sc"}, "after": {"eV_against_the_top_on_the_structures_mesh": -0.04, "parting_Al1–N19_Å": 4.05, "bonded": "Al to 3 Al; N to 1 Sc"}}, "at_the_top": {"bonds_to_the_slab_Å": {"Al1–Al(s)": [2.55, 2.6, 2.77], "Al1–Sc(s)": [3.26], "N19–Sc(s)": [2.06]}, "own_bonds_Å": {"Al1–C2": 2.0, "C2–C5": 1.54, "C5–C7": 1.53, "C5–C11": 1.53, "C15–N19": 1.45, "N19–C20": 1.46}, "bader_charge_e": "not given, as its basins were doubtful", "work_function_eV": {"clean": 4.43, "with_it": 3.94}, "d_band_centre_of_the_bonded_atoms_when_clean_eV": 1.95, "largest_move_of_a_slab_atom_Å": 0.5, "wavenumbers_cm-1": "56i 41 52 59 60 91 94 105 129 144 197 202 221 241 243 255 277 307 337 370 477 481 580 640 781 910 916 934 938 990 1005 1028 1050 1096 1120 1138 1169 1177 1202 1279 1307 1317 1358 1376 1386 1398 1404 1410 1420 1423 1427 1439 1443 1451 2799 2840 2845 2870 2876 2889 2912 2915 2952 2952 2969 2971 2980 3003 3013", "structure_Å": "Al1 0.00 0.00 1.72; C2 -0.35 0.51 3.62; H3 0.07 -0.28 4.27; H4 -1.45 0.46 3.73; C5 0.16 1.89 4.08; H6 -0.22 2.06 5.10; C7 -0.36 3.05 3.22; H8 -0.15 4.02 3.69; H9 -1.44 2.97 3.03; H10 0.19 3.05 2.25; C11 1.69 1.94 4.15; H12 2.04 2.92 4.49; H13 2.08 1.18 4.84; H14 2.13 1.75 3.15; C15 1.64 -2.80 3.14; H16 2.26 -3.67 3.46; H17 1.27 -2.32 4.07; H18 0.78 -3.20 2.59; N19 2.41 -1.88 2.33; C20 3.48 -1.30 3.13; H21 4.19 -2.08 3.48; H22 3.08 -0.79 4.03; H23 4.06 -0.56 2.56; Sc(s) 2.48 -1.57 0.30; Al(s) -0.40 -1.77 -0.14; Al(s) -1.88 0.95 -0.08; Al(s) 1.29 1.06 -0.22"}}, "run_times": ["a search for a fragment's poses with the learned potential PET-MAD (87 atoms): 343 s on 16 vCPUs (AMD EPYC).", "a search for a step's saddles with the learned potential PET-MAD (87 atoms): 803 s on 16 vCPUs (Intel Xeon).", "rev-vdW-DF2 search for a saddle and its ends in our DFT code, with the learned potential PET-MAD choosing the steps, 2 runs (87 atoms): 266 to 601 s each on 16 vCPUs (AMD EPYC).", "rev-vdW-DF2 relaxation of a slab in our DFT code (64 atoms): 17 s on 16 vCPUs (AMD EPYC).", "rev-vdW-DF2 single point on a slab in our DFT code, with a search for lower electronic states, 3 runs (64 to 87 atoms): 16 to 183 s each on 16 vCPUs (AMD EPYC).", "r²SCAN+rVV10 single point on a slab in our DFT code, with a search for lower electronic states, 2 runs (64 to 87 atoms): 87 to 119 s each on 16 vCPUs (AMD EPYC).", "optB88-vdW single point on a slab in our DFT code, with a search for lower electronic states, 2 runs (64 to 87 atoms): 23 to 35 s each on 16 vCPUs (AMD EPYC).", "RPBE single point on a slab in our DFT code, with a search for lower electronic states, 2 runs (64 to 87 atoms): 19 to 34 s each on 16 vCPUs (AMD EPYC, Intel Xeon).", "searches for saddles and their ends with a learned potential, and not DFT (87 atoms): 34 s on one shared H100.", "rev-vdW-DF2 force constants of an adsorbate by finite differences in our DFT code, 4 runs (87 atoms): 301 to 4,112 s each on 16 vCPUs (AMD EPYC, Intel Xeon)."]}